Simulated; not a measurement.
{"film": "amorphous In–Ga–Zn oxide (In:Ga:Zn = 2:3:1)", "defect": "an oxygen vacancy", "series": "Oxygen vacancies in amorphous In–Ga–Zn oxide (In:Ga:Zn = 2:3:1), from site to site", "method": "Plane-wave PAW DFT in our DFT code, at the one k-point (¼, ¼, ¼) and at the film's own fixed lattice. r²SCAN found the structures, with the middle of a smooth cutoff at 330 eV in the searches and then at 540 eV. HSE06, DD-PBE0 and HISS are single points at those structures, at 510 eV. DD-PBE0 has 1/ε∞ = 0.282 of exact exchange, by the film's calculated ε∞, and HISS is a double range-separated hybrid. An even number of electrons was relaxed without spin, and then tested for a lower magnetic state in r²SCAN, but in the hybrids only at saddles with a narrow gap. \"HSE06, relaxed\" is no single point, but has each structure converged again in HSE06. At each charge DFT relaxed starting structures about the site, and for a full shell that stayed there a learned potential proposed more. The lowest form at the site was taken, which needn't be the lowest in the cell. Where hops were searched, it then settled, step by step, into any lower minimum that it reaches with its electrons kept, either over less than 0.2 eV or, if that minimum is no hop away, by a way no higher than its lowest hop. Values are for the settled form unless they say otherwise. A vacancy lies at that O site of the perfect film which is left over when all O are matched to those by the least movement, so it can move while trapped electrons stay on some of the same metals. An ionised one often settles at another site, and its main level then includes that move. Annealing, which wasn't done, would let an ionised one find lower sites and the glass close up further about it, and so raise its levels. A formation energy has the Fermi level at the conduction edge, counts O from ½O₂ and H from ½H₂ at rest, and has Kumagai and Oba's correction for a charge's images. A level (q/q′) is the Fermi level at which those charges tie. Levels are counted from the same method's conduction edge in the perfect cell, with its atoms at rest, so a negative one is in the gap and a positive one in the band. That edge is at Γ, from a 2×2×2 mesh. Electrons that spread over more than a quarter of the atoms are the band's, and give no value. Atoms' shares and charges, lengths and harmonic wavenumbers are r²SCAN's. A free energy adds the ideal gas and three modes for each atom that comes or goes, and no other change in the film's vibrations or edges. To see whether the glass itself had relaxed, each full shell's form was undone, with any missing O put back in the best of up to 25 holes. A form one hop away wasn't, and may include such a gain. It's the end of one of the lowest few hops, and others may end lower. In, Ga and Zn count as bonded to O within 2.65, 2.35 and 2.5 Å, and to H within 2.45, 2.2 and 2.25. A bond to O is broken or made if it passes that by 0.15 Å on both sides. Coordinates are in Å from the O, the vacant site, the H or the middle of two H.", "film's_making": "The film is modelled by 8 cubic, periodic and stoichiometric cells of 174 atoms, with no surface and no hydrogen of their own. A learned potential cooled each from a melt, at 10 K/ps from 1,900 to 700 K, at no pressure. r²SCAN relaxed the cells to zero pressure, though a cube keeps a shear stress of about 1 GPa, and aged them: it put a vacancy (neutral, and +2) or a proton at each O, or a hydride beside each metal atom, relaxed, undid that and relaxed again, and kept any form that was over 0.04 eV lower with no O–O or metal–metal bond. A wider search can still find lower ones. A sputtered or ALD film isn't made so, and its structure may differ.", "known_errors": "At 34 sites r²SCAN's search was repeated with twice the effort and another seed. Of their 60 forms, 49 kept their energy within 0.05 eV. Seven came out lower, by up to 0.4 eV (about 30% of r²SCAN's gap), and four higher, by up to 0.75. Forms in five compositions were relaxed again in cells eight times as large, in r²SCAN at the lower cutoff and with no new search. Some bare vacancies then gave their electrons to the band, and fell by 0.4 to 1.5 eV (30% of r²SCAN's gap or more), so the small cell can hold forms that a film wouldn't. They were all three neutral ones whose filled level lay within 0.3 eV of the conduction edge, three of 13 from there to 0.7, and seven of nine at +1 within 0.6, but none of 13 deeper forms. With electrons kept at the defect, 39 levels moved by 0.05 eV (root mean square; 4% of that gap), and 81 formation energies by 0.06, but 20 others, in which more than five atoms move over 0.5 Å, by 0.18 (15%). At the same structures, 16 r²SCAN levels differed in VASP by 0.04 eV, and 40 formation energies by 0.07 (root mean squares; 3 and 5% of the gap). From each method's conduction edge, 29 levels lay on average 0.57 eV higher in r²SCAN than in the RPA with G₀W₀'s edge, and 0.40 higher in HSE06 (19 and 14% of G₀W₀'s gap). DD-PBE0's and HISS's differed from the RPA's by 2 and 5% of it (root mean squares), though their gaps are 17% wider. Where the ionised vacancy barely stays at its site, how far it settles depends on the search. ", "lab_check": "We found no measured thermodynamic level or formation energy of this defect in an amorphous film, so those and their trends with composition are unchecked. In crystalline ZnO, each method makes the vacancy deep, with no stable +1 charge, as is observed. Its filled level's depth there was 32% (1.0 eV) less than its absorption peak's energy in HSE06, which misses our bar of 0.8 eV, and 9 to 11% less in DD-PBE0 and HISS. With no bar set, 53 neutral vacancies' filled levels in amorphous InGaZnO₄ were compared with the mean optical depths of states in two sorts of transistor, which were put down to vacancies only by comparison with DFT. On average HSE06's were 17 and 31% too shallow, DD-PBE0's 36 and 13% too deep, and HISS's within 15%. HSE06's gap of amorphous InGaZnO₄ is 21% under measured ones, and DD-PBE0's and HISS's are 8 to 9% over.", "cell": {"atoms": "In24 Ga36 Zn12 O102", "side_Å": 13.03, "film's_density_g/cm³": 5.81}, "site": "cell 1, site 162 (InGa2), an O that was chosen at random, apart from its cell's others", "that_O_in_the_perfect_film": {"its_metals_(and_how_many_O_each_has)": "Ga at 1.83 Å (4 O), Ga at 1.87 Å (4 O), In at 2.16 Å (6 O)", "Bader_charge_e": -1.34, "electron's_potential_energy_over_the_mean_at_O_eV": -0.16, "atoms_within_3.5_Å_xyz": "O 0.00 0.00 0.00; Ga 0.51 0.97 1.46; Ga -1.63 -0.42 -0.83; In 0.94 -1.90 -0.40; Ga 0.33 0.97 -2.42; O -1.10 -2.18 -1.00; O 1.23 -0.85 -2.36; O -0.13 2.48 -1.33; O 1.56 -0.32 2.38; O -1.50 0.43 -2.46; O -2.90 -0.01 0.39; O 1.75 2.20 0.85; O 2.79 -0.96 -0.08; O -0.96 1.78 2.25; O 2.23 1.56 -2.11; Ga -2.72 1.24 1.76"}, "cell's_gap_eV": {"r²SCAN": 1.36, "HSE06": 2.52, "DD-PBE0": 3.54, "HISS": 3.45, "HSE06, relaxed": 2.57}, "calculated_static_permittivity_in_the_correction": 12.9, "charges": [{"charge": "+2", "starting_structures": "30, of which 3 went to another place or bonding", "film's_change": {"furthest_move": "O by 1.01 Å", "move_over_0.5_Å": "3 O and 2 Ga", "bonds_broken": "4 In–O, 1 Ga–O and 2 Zn–O", "bonds_made": "1 In–O and 5 Ga–O"}, "atoms_within_3.5_Å_xyz": "In 1.04 -1.84 -0.18; O 1.32 -0.40 1.61; Ga 0.67 1.34 1.77; O -1.00 -2.06 -0.62; O 0.97 -0.76 -2.06; Ga -2.13 -0.69 -1.15; O -0.16 2.28 -1.18; Ga 0.21 0.93 -2.45; O -2.79 -0.02 0.41; O 1.80 2.31 0.69; O -1.66 0.44 -2.47; O -1.01 1.85 2.27; O 3.05 -1.14 -0.26; O 2.20 1.49 -2.23; Ga -2.75 1.25 1.74", "formation_energy_eV": {"r²SCAN": 3.8, "HSE06": 3.9, "DD-PBE0": 4.81, "HISS": 4.98, "HSE06, relaxed": 3.92}, "of_which_the_images'_correction_in_r²SCAN_eV": 0.29, "a_lower_form_one_hop_away": {"hop": "the vacancy moves", "barrier_in_r²SCAN_eV": 0.47, "formation_energy_eV": {"r²SCAN": 3.25, "HSE06": 3.45, "DD-PBE0": 4.37, "HISS": 4.58, "HSE06, relaxed": 3.47}}}, {"charge": "+1", "starting_structures": "8, of which 2 gave electrons to the conduction band", "trapped_electrons": {"of_the_highest_filled_level": "Ga with 3 O has 36% (and gains 0.55 e), In with 5 O has 7% (and gains 0.10 e)", "closest_of_those_metals": "Ga–In at 3.28 Å, against 3.45 in the perfect film"}, "film's_change": {"furthest_move": "O by 0.97 Å", "move_over_0.5_Å": "1 O and 1 Ga", "bonds_broken": "1 In–O and 1 Zn–O", "bonds_made": "2 Ga–O"}, "trapped_electrons'_Kohn–Sham_level_eV": {"r²SCAN": -0.79, "HSE06": -1.36, "DD-PBE0": -2.27, "HISS": -1.98, "HSE06, relaxed": -1.37}, "formation_energy_eV": {"r²SCAN": 4.68, "HSE06": 4.76, "DD-PBE0": 5.27, "HISS": 5.59, "HSE06, relaxed": 4.78}, "of_which_the_images'_correction_in_r²SCAN_eV": 0.1}, {"charge": "0", "starting_structures": "30, of which 6 gave electrons to the conduction band", "trapped_electrons": {"of_the_highest_filled_level": "Ga with 3 O has 21% (and gains 0.73 e), Ga with 3 O has 15% (and gains 0.50 e)", "closest_of_those_metals": "Ga–Ga at 2.59 Å, against 3.42 in the perfect film"}, "film's_change": {"furthest_move": "O by 0.96 Å", "move_over_0.5_Å": "1 O", "bonds_broken": "1 Zn–O", "bonds_made": "1 Ga–O"}, "atoms_within_3.5_Å_xyz": "Ga 0.30 0.80 1.18; Ga -1.37 -0.18 -0.54; In 1.00 -1.99 -0.40; O -1.07 -2.03 -0.72; O 0.99 -0.72 -2.17; O 1.46 -0.37 2.28; Ga 0.24 1.03 -2.52; O 1.66 2.07 0.79; O -0.11 2.47 -1.32; O -1.59 0.55 -2.27; O -2.87 0.00 0.49; O 2.78 -0.94 -0.13; O -0.97 1.75 2.29; Ga 1.66 2.95 -0.89", "trapped_electrons'_Kohn–Sham_level_eV": {"r²SCAN": -1.42, "HSE06": -2.14, "DD-PBE0": -3.08, "HISS": -2.84, "HSE06, relaxed": -2.11}, "formation_energy_eV": {"r²SCAN": 4.07, "HSE06": 3.9, "DD-PBE0": 3.98, "HISS": 4.37, "HSE06, relaxed": 3.9}, "a_lower_form_one_hop_away": {"hop": "the vacancy moves", "barrier_in_r²SCAN_eV": 1.81, "formation_energy_eV": {"r²SCAN": 3.59, "HSE06": 3.38, "DD-PBE0": 3.45, "HISS": 3.81, "HSE06, relaxed": 3.37}}}], "level_(+2/0)_from_the_conduction_edge_eV": {"r²SCAN": 0.13, "HSE06": 0.0, "DD-PBE0": -0.41, "HISS": -0.3, "HSE06, relaxed": -0.01}, "that_level_with_the_lower_forms_one_hop_away_eV": {"r²SCAN": 0.17, "HSE06": -0.04, "DD-PBE0": -0.46, "HISS": -0.39, "HSE06, relaxed": -0.05}, "stable_charge_at_the_conduction_edge,_before_any_hop": {"r²SCAN": "+2", "HSE06": "0", "DD-PBE0": "0", "HISS": "0", "HSE06, relaxed": "0"}, "those_methods_agree_on_it": false, "levels_with_every_charge_at_the_chosen_site_eV": {"(+2/+1)": {"r²SCAN": 0.88, "HSE06": 0.86, "DD-PBE0": 0.46, "HISS": 0.62, "HSE06, relaxed": 0.87}, "(+1/0)": {"r²SCAN": -0.61, "HSE06": -0.86, "DD-PBE0": -1.29, "HISS": -1.22, "HSE06, relaxed": -0.89}}, "correlation_energy_U_there,_the_second_electron's_level_less_the_first's_eV": {"r²SCAN": -1.49, "HSE06": -1.72, "DD-PBE0": -1.75, "HISS": -1.84, "HSE06, relaxed": -1.75}, "note_on_the_runs": "A run of rough relaxations has up to four, with the time of all and the steps of the longest.", "run_times": ["rough r²SCAN relaxations of a search, in our DFT code, 30 runs (173 to 174 atoms): 40 to 470 s each on 8 vCPUs (AMD EPYC).", "relaxations with a learned potential, and not DFT, 2 runs (173 atoms): 6 to 8 s each on one shared H100.", "rough r²SCAN relaxations of a search, in our DFT code, 9 runs (173 to 174 atoms): 99 to 551 s each on 4 vCPUs (AMD EPYC, Intel Xeon).", "r²SCAN relaxation and single point, in our DFT code, 4 runs (173 to 174 atoms): 177 to 619 s each on 8 vCPUs (AMD EPYC, Intel Xeon).", "single points in HSE06, DD-PBE0, HISS, with the search for lower states, in our DFT code, 2 runs (173 atoms): 1,524 to 2,160 s each on 16 vCPUs (Intel Xeon).", "HSE06 relaxation and single point, in our DFT code, 2 runs (173 atoms): 420 to 1,189 s each on 16 vCPUs (AMD EPYC, Intel Xeon).", "single points in HSE06, DD-PBE0, HISS, with the search for lower states, in our DFT code (173 atoms): 100 s on one H100.", "HSE06 relaxation and single point, in our DFT code (173 atoms): 46 s on one H100.", "the molecule O₂ in each method, in our DFT code (2 atoms): 42 s on one H200.", "r²SCAN force constants by finite differences, in our DFT code (174 atoms): 302 s on 8 vCPUs (Intel Xeon).", "rough r²SCAN relaxations of a search, in our DFT code (174 atoms): 13 s on one H200.", "r²SCAN relaxation and single point, in our DFT code (174 atoms): 17 s on one H200.", "single points in HSE06, DD-PBE0, HISS, with the search for lower states, in our DFT code (174 atoms): 57 s on one H200.", "HSE06 relaxation and single point, in our DFT code (174 atoms): 25 s on one H200.", "single points in r²SCAN, HSE06, DD-PBE0, HISS, with the search for lower states, in our DFT code (174 atoms): 138 s on one H200.", "single points in HSE06, with the search for lower states, in our DFT code (174 atoms): 40 s on one H200."]}